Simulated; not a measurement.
{"material": "Au(001) on MoC(10−10) (tungsten carbide structure)", "family": "metal films on conducting carbides and nitrides", "design": {"metal": "Au(001)", "substrate": "MoC(10-10)"}, "interface": "Au(001) on MoC(10−10) (tungsten carbide structure)", "metal_structure": "fcc", "model": "A clean film on a clean face, at 0 K. It is strained to a common cell with at least six of its atoms to a layer, and never to a smaller one or a multiple of that, even where the two lattices match, so it usually meets the face at many different sites. The work of adhesion is the work to part them, or twice the metal's surface energy if that is less. The contact angle follows from it by the Young–Dupré equation.", "method": "r²SCAN+rVV10 with PAW at 450 eV, in the DFT code. The learned potential PET-MAD searched for the face's reconstruction and the film's placing, and DFT relaxed the lowest that it found, with the ceramic's lower half held and the film's outer layers rigid. There is no dipole correction. Each material's crystal and surface energy, and an insulator's band edges, were calculated once beforehand, and aren't among this design's timed runs.", "check_against_measurements": {"summary": "The work of adhesion was compared with published wetting, mostly read at second hand (Samsonov 1980, Xiao 1996, Nicholas 1998, Frage 2002, and others). Nearly all is of liquid drops, whose works were divided by 0.78, the median ratio of the liquids' measured tensions to the calculated surface energies. Only six pairs on these crystals were scored, too few for a verdict. Changes between Ag, Cu, Co and Ni on TiN were 0.89 J/m² off, against 1.68 for predicting none. The one change of substrate was 2.7 J/m² off, against a single doubtful angle for Co on ZrN, so the least change is supported only for a change of metal. On TiN and TiC, Ag, Cu, Co and Sn came out 0.5 to 1.2 J/m² too high. Pairs that reacted in the laboratory or were disputed were left out, though some are allowed here, such as Co on TiC. The angle was not scored, and the height is unchecked. Those six are all on the rock salt structure. Two that were found later, Cu on Mo₂C and Ag on Ti₂SnC, were missed by 0.1 and 0.2 J/m². The second was calculated to wet fully, so its value is just twice silver's surface energy. The other structures are unchecked, as are films of Sb, Bi and compounds.", "properties": {"work of adhesion": {"bar": "missed, with an error in a change of 1.30 J/m² where at most 0.45 was allowed, on 4 independent changes where 8 were needed", "least_change_taken_as_resolved": "1.5 J/m²"}}}, "caution": "Some of these results are doubtful; see the notes after them.", "work_of_adhesion_J_per_m2": 2.7, "work_to_part_J_per_m2": 2.7, "work_to_part_before_sides_relax_J_per_m2": 2.97, "work_to_part_by_PET_MAD_J_per_m2": 1.97, "given_back_as_sides_relax_J_per_m2": {"film": 0.2, "ceramic": 0.07}, "contact_angle_degrees": 20, "metal_surface_energy_J_per_m2": 1.39, "ceramic_surface_energy_mean_of_both_faces_J_per_m2": 3.73, "first_layer_above_highest_ceramic_atom_angstrom": 1.95, "first_layer_to_nearest_ceramic_atom": {"Au–Mo": {"least_angstrom": 2.95, "mean_angstrom": 3.08, "film_atoms": 9, "film_atoms_near_the_least": 9, "near_means_within_angstrom": 0.35}, "Au–C": {"least_angstrom": 2.07, "mean_angstrom": 2.14, "film_atoms": 9, "film_atoms_near_the_least": 9, "near_means_within_angstrom": 0.35}}, "in_the_top_angstrom_of_a_cell_of_the_bare_face": "1 C and 1 Mo", "area_angstrom2": 73.6, "film_principal_strains": [0.0276, -0.053], "angle_as_laid_between_film_shortest_in_plane_bond_and_face_shortest_repeat_degrees": 19.0, "k_mesh": [3, 3, 1], "crystals": ["MoC is indexed in P-6m2, with a = 2.906 Å, c = 2.815 Å, as DFT relaxed it. It started from the Materials Project's entry mp-2305, which PET-MAD relaxed first."], "structure_relaxed_by_PET_MAD": {"cell_angstrom": [[-8.718, 0.0, 0.0], [2.906, -8.445, 0.0], [0.0, 0.0, 27.744]], "elements": ["Mo", "Mo", "Mo", "Mo", "Mo", "Mo", "Mo", "Mo", "Mo", "C", "C", "C", "C", "C", "C", "C", "C", "C", "Mo", "Mo", "Mo", "Mo", "Mo", "Mo", "Mo", "Mo", "Mo", "C", "C", "C", "C", "C", "C", "C", "C", "C", "Mo", "Mo", "Mo", "Mo", "Mo", "Mo", "Mo", "Mo", "Mo", "C", "C", "C", "C", "C", "C", "C", "C", "C", "Mo", "Mo", "Mo", "Mo", "Mo", "Mo", "Mo", "Mo", "Mo", "C", "C", "C", "C", "C", "C", "C", "C", "C", "Au", "Au", "Au", "Au", "Au", "Au", "Au", "Au", "Au", "Au", "Au", "Au", "Au", "Au", "Au", "Au", "Au", "Au", "Au", "Au", "Au", "Au", "Au", "Au", "Au", "Au", "Au", "Au", "Au", "Au", "Au", "Au", "Au", "Au", "Au", "Au"], "positions_angstrom": [[-1.448, -4.221, 5.885], [-4.354, -4.221, 5.885], [-7.26, -4.221, 5.885], [-1.448, -1.406, 5.885], [-4.354, -1.406, 5.885], [-7.26, -1.406, 5.885], [1.458, -7.036, 5.885], [-1.448, -7.036, 5.885], [-4.354, -7.036, 5.885], [-2.902, -2.814, 5.5], [-5.808, -2.814, 5.5], [0.004, -2.814, 5.5], [0.004, -8.444, 5.5], [-2.902, -8.444, 5.5], [-5.808, -8.444, 5.5], [0.004, -5.629, 5.5], [-2.902, -5.629, 5.5], [-5.808, -5.629, 5.5], [0.0, -5.63, 8.004], [-2.906, -5.63, 8.004], [-5.812, -5.63, 8.004], [0.0, -2.815, 8.004], [-2.906, -2.815, 8.004], [-5.812, -2.815, 8.004], [0.0, -0.0, 8.004], [-2.906, -0.0, 8.004], [-5.812, -0.0, 8.004], [-1.453, -4.222, 8.832], [-4.359, -4.222, 8.832], [1.453, -4.222, 8.832], [-1.453, -1.408, 8.832], [-4.359, -1.408, 8.832], [-7.265, -1.408, 8.832], [1.453, -7.037, 8.832], [-1.453, -7.037, 8.832], [-4.359, -7.037, 8.832], [-1.453, -5.63, 10.506], [-4.361, -5.63, 10.508], [1.456, -5.63, 10.509], [-1.454, -2.816, 10.507], [-4.365, -2.815, 10.508], [-7.268, -2.815, 10.512], [-1.45, -0.0, 10.511], [-4.36, 0.0, 10.51], [-7.265, -0.001, 10.514], [-2.913, -4.232, 11.324], [-5.817, -4.228, 11.347], [0.005, -4.227, 11.334], [-2.91, -1.413, 11.328], [-5.822, -1.411, 11.354], [0.002, -1.414, 11.354], [0.007, -7.036, 11.327], [-2.911, -7.04, 11.339], [-5.805, -7.044, 11.353], [0.009, -5.634, 13.03], [-2.913, -5.63, 13.034], [-5.813, -5.63, 13.052], [0.007, -2.814, 13.046], [-2.91, -2.816, 13.011], [-5.811, -2.818, 13.057], [2.91, -8.441, 13.07], [0.001, -8.442, 13.015], [-2.917, -8.447, 13.048], [-1.462, -4.221, 13.663], [-4.377, -4.205, 13.723], [-7.276, -4.237, 13.739], [-1.483, -1.422, 13.713], [-4.378, -1.395, 13.722], [-7.287, -1.42, 13.798], [1.481, -7.064, 13.728], [-1.438, -7.046, 13.67], [-4.336, -7.034, 13.757], [-4.609, -12.903, 15.861], [-7.523, -12.708, 15.726], [-9.55, -15.309, 15.819], [-5.464, -10.06, 15.82], [-8.397, -9.896, 15.607], [-10.437, -12.522, 15.844], [-3.716, -15.709, 15.819], [-9.521, -7.003, 15.675], [-11.321, -9.706, 15.75], [-2.704, -14.066, 18.028], [-5.32, -14.898, 18.053], [-7.848, -16.03, 18.048], [-3.627, -11.219, 17.989], [-6.247, -12.068, 18.074], [-8.802, -13.205, 18.089], [-4.626, -8.422, 18.015], [-7.211, -9.266, 18.022], [-9.732, -10.38, 18.005], [-4.453, -13.102, 20.193], [-7.036, -14.04, 20.193], [-9.619, -14.979, 20.193], [-5.422, -10.287, 20.193], [-8.005, -11.226, 20.193], [-10.588, -12.164, 20.193], [-3.484, -15.917, 20.193], [-8.973, -8.411, 20.193], [-11.556, -9.349, 20.193], [-2.677, -14.04, 22.244], [-5.26, -14.979, 22.244], [-7.843, -15.917, 22.244], [-3.646, -11.226, 22.244], [-6.229, -12.164, 22.244], [-8.812, -13.102, 22.244], [-4.614, -8.411, 22.244], [-7.197, -9.349, 22.244], [-9.78, -10.287, 22.244]]}, "structure_relaxed_by_DFT": {"cell_angstrom": [[-8.718, 0.0, 0.0], [2.906, -8.445, 0.0], [0.0, 0.0, 27.744]], "elements": ["Mo", "Mo", "Mo", "Mo", "Mo", "Mo", "Mo", "Mo", "Mo", "C", "C", "C", "C", "C", "C", "C", "C", "C", "Mo", "Mo", "Mo", "Mo", "Mo", "Mo", "Mo", "Mo", "Mo", "C", "C", "C", "C", "C", "C", "C", "C", "C", "Mo", "Mo", "Mo", "Mo", "Mo", "Mo", "Mo", "Mo", "Mo", "C", "C", "C", "C", "C", "C", "C", "C", "C", "Mo", "Mo", "Mo", "Mo", "Mo", "Mo", "Mo", "Mo", "Mo", "C", "C", "C", "C", "C", "C", "C", "C", "C", "Au", "Au", "Au", "Au", "Au", "Au", "Au", "Au", "Au", "Au", "Au", "Au", "Au", "Au", "Au", "Au", "Au", "Au", "Au", "Au", "Au", "Au", "Au", "Au", "Au", "Au", "Au", "Au", "Au", "Au", "Au", "Au", "Au", "Au", "Au", "Au"], "positions_angstrom": [[-1.448, -4.221, 5.885], [-4.354, -4.221, 5.885], [-7.26, -4.221, 5.885], [-1.448, -1.406, 5.885], [-4.354, -1.406, 5.885], [-7.26, -1.406, 5.885], [1.458, -7.036, 5.885], [-1.448, -7.036, 5.885], [-4.354, -7.036, 5.885], [-2.902, -2.814, 5.5], [-5.808, -2.814, 5.5], [0.004, -2.814, 5.5], [0.004, -8.444, 5.5], [-2.902, -8.444, 5.5], [-5.808, -8.444, 5.5], [0.004, -5.629, 5.5], [-2.902, -5.629, 5.5], [-5.808, -5.629, 5.5], [0.0, -5.63, 8.004], [-2.906, -5.63, 8.004], [-5.812, -5.63, 8.004], [0.0, -2.815, 8.004], [-2.906, -2.815, 8.004], [-5.812, -2.815, 8.004], [0.0, -0.0, 8.004], [-2.906, -0.0, 8.004], [-5.812, -0.0, 8.004], [-1.453, -4.222, 8.832], [-4.359, -4.222, 8.832], [1.453, -4.222, 8.832], [-1.453, -1.408, 8.832], [-4.359, -1.408, 8.832], [-7.265, -1.408, 8.832], [1.453, -7.037, 8.832], [-1.453, -7.037, 8.832], [-4.359, -7.037, 8.832], [-1.455, -5.63, 10.518], [-4.363, -5.63, 10.523], [1.455, -5.629, 10.523], [-1.456, -2.814, 10.519], [-4.368, -2.816, 10.521], [-7.268, -2.814, 10.524], [-1.452, 0.0, 10.523], [-4.364, -0.001, 10.522], [-7.268, -0.0, 10.526], [-2.914, -4.223, 11.342], [-5.817, -4.222, 11.361], [-0.0, -4.223, 11.346], [-2.914, -1.411, 11.342], [-5.821, -1.407, 11.364], [-0.004, -1.412, 11.362], [0.003, -7.034, 11.342], [-2.909, -7.034, 11.351], [-5.81, -7.036, 11.363], [0.005, -5.632, 13.015], [-2.911, -5.626, 13.022], [-5.811, -5.628, 13.041], [0.002, -2.815, 13.03], [-2.914, -2.811, 13.008], [-5.817, -2.815, 13.047], [2.906, -8.445, 13.048], [-0.003, -8.445, 13.005], [-2.917, -8.449, 13.036], [-1.461, -4.221, 13.623], [-4.373, -4.209, 13.692], [-7.275, -4.232, 13.701], [-1.479, -1.416, 13.68], [-4.386, -1.394, 13.709], [-7.295, -1.414, 13.759], [1.475, -7.053, 13.705], [-1.441, -7.04, 13.642], [-4.34, -7.031, 13.718], [-4.664, -12.87, 15.788], [-7.572, -12.724, 15.672], [-9.434, -15.328, 15.74], [-5.335, -9.969, 15.729], [-8.276, -9.897, 15.585], [-10.507, -12.546, 15.785], [-3.597, -15.645, 15.746], [-9.413, -7.029, 15.609], [-11.172, -9.671, 15.703], [-2.677, -14.051, 17.96], [-5.282, -14.861, 17.97], [-7.789, -16.042, 17.973], [-3.592, -11.202, 17.884], [-6.233, -12.032, 17.988], [-8.782, -13.218, 18.018], [-4.578, -8.391, 17.926], [-7.158, -9.227, 17.964], [-9.668, -10.406, 17.946], [-4.442, -13.1, 20.069], [-7.025, -14.038, 20.069], [-9.608, -14.977, 20.069], [-5.41, -10.285, 20.069], [-7.994, -11.224, 20.069], [-10.577, -12.162, 20.069], [-3.473, -15.915, 20.069], [-8.962, -8.409, 20.069], [-11.545, -9.347, 20.069], [-2.666, -14.038, 22.119], [-5.249, -14.977, 22.119], [-7.832, -15.915, 22.119], [-3.635, -11.224, 22.119], [-6.218, -12.162, 22.119], [-8.801, -13.1, 22.119], [-4.603, -8.409, 22.119], [-7.186, -9.347, 22.119], [-9.769, -10.285, 22.119]]}, "notes_on_the_results": {"warnings": ["The first layer's atoms have moved sideways against one another by 0.8 Å in rms, so that layer has turned or rearranged under the rest of the film, and the results are for that structure. In PET-MAD this placing takes 1.97 J/m² to part, against a median of 1.97 for all 16."]}, "run_times": ["search of a film's placings with PET-MAD (108 atoms): 63 s on 16 vCPUs (AMD EPYC).", "r²SCAN+rVV10 relaxation of a slab, 5 runs (36 to 108 atoms): 34 to 801 s each on 16 vCPUs (AMD EPYC, Intel Xeon)."]}